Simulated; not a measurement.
{"material": "amorphous B₂O₃ on SiGe", "family": "amorphous insulators on silicon, germanium and other cubic channels", "design": {"channel": "SiGe", "host": "B", "guest": null, "share": 0.3, "nitrogen": 0}, "what": "one periodic stack of amorphous B₂O₃ and SiGe(001), with two interfaces", "formula": "B60Ge44O106Si44", "method": "A stack is periodic, with two abrupt interfaces on SiGe(001), and has no native oxide, interlayer, hydrogen or fixed charge. The insulator has just enough extra anions to take the electrons of the faces' cut bonds. The channel is an unstrained, ordered cell of eight atoms, and not a random alloy. The insulator was melted and quenched between the faces by the learned potential PET-MAD, with every mass set to 25 u, under restraints that keep the channel whole, its back bonds free of anions, the anions apart and the film unpolarised. Then r²SCAN relaxed it for up to about eight steps at one k-point, with the channel's inner planes held, and lined up the two sides by the potentials at their atoms. The insulator's edges are medians over 6 cells of the glass alone, which PET-MAD quenched and r²SCAN relaxed. They are from PBE0 with 1/ε∞ of exact exchange, in one snapshot of PET-MAD's zero-point and 300 K vibrations. The channel's edges are HSE06's at r²SCAN's lattice, with the valence edge raised as spin–orbit coupling raises r²SCAN's. The code is our DFT code, but for the channel's lattice and spin–orbit shift and the glass's ε∞, which are VASP's.", "check_against_measurements": {"summary": "This method failed its check, against internal photoemission from one group on 12 channels and photoemission from seven groups on silicon. Between channels, a change in the insulator's conduction edge over the channel's valence edge was 0.68 eV off (root mean square), where 0.5 was allowed and predicting no change gives 0.70. A change of insulator was 0.69 eV off for electrons, against 0.64, and 0.87 for holes, against 0.92. Without silica, both were about twice as far off as predicting no change. Against internal photoemission, the conduction edges of insulators other than silica lay 0.5 eV too low on silicon, on average, and 0.5 eV too high on germanium. Barriers for holes were 0.7 eV too high on average, and Al₂O₃'s and HfO₂'s on silicon 0.9 to 2.3 eV too high. Nine of the alloy channels weren't compared, SiGe among them. The channel's gap, which the barrier for electrons subtracts, is unchecked, as are the density, the permittivity and the bonds.", "properties": {}}, "caveats": ["The potential feels no long-range field, and it sets where the ions near the interface end up, and so the interface's dipole. Melting eight pairs again in r²SCAN moved their mean barriers by up to 0.7 eV, and the standard errors leave that out.", "A stack has a gap if r²SCAN gives it over 0.3 eV at its one k-point. The others are averaged in, and the mean is unsound if they are the majority.", "By our own rule, a cell is partly crystallised if its cations' strongest Bragg peak is over half a perfect crystal's. Glassy ones have 0.15 to 0.4 of it, and some lie between.", "The hybrid's gaps of these glasses can miss those of real films by about 2 eV either way. Silica's is 9.9 eV against a measured 8.9 (Afanas'ev and Stesmans, 2000)."], "this_stack": {"electron_barrier_ev": 3.718, "hole_barrier_ev": 5.785, "r2scan_gap_at_one_k_point_ev": 1.199}, "mean_of_all_stacks": {"electron_barrier_ev": 4.162, "hole_barrier_ev": 5.341, "percent_with_a_gap": 90.0}, "partly_crystallised": false, "strongest_bragg_peak_of_the_cations": 0.156, "mean_atom_of_the_channel_faces": {"bonds_to_insulator_anions": 2.0, "bonds_to_insulator_cations": 0.0, "bonds_along_the_face": 0.0, "share_with_under_four_bonds": 0.0}, "largest_force_left_ev_angstrom": 0.145, "quench_ps": 13.8, "structure_from_learned_potential": {"lattice_angstrom": [[11.106, 0.0, 0.0], [0.0, 11.106, 0.0], [0.0, 0.0, 35.929]], "sites_fractional": [["Si", 0.9713, 0.9824, 0.3843], ["Ge", 0.273, 0.2913, 0.3874], ["Si", 0.9897, 0.453, 0.3905], ["Ge", 0.2785, 0.7763, 0.3844], ["Si", 0.4903, 0.9779, 0.3833], ["Ge", 0.7612, 0.268, 0.3831], ["Si", 0.4918, 0.488, 0.3818], ["Ge", 0.767, 0.77, 0.384], ["Si", 0.1229, 0.3748, 0.3458], ["Ge", 0.3776, 0.1273, 0.3507], ["Si", 0.1213, 0.8788, 0.3489], ["Ge", 0.3804, 0.6272, 0.3464], ["Si", 0.6221, 0.3773, 0.3446], ["Ge", 0.8766, 0.1251, 0.3462], ["Si", 0.624, 0.8739, 0.3444], ["Ge", 0.8926, 0.6169, 0.3532], ["Si", 0.0042, 0.2475, 0.3085], ["Ge", 0.2454, 0.0052, 0.3106], ["Si", 0.0057, 0.7472, 0.3109], ["Ge", 0.2462, 0.5048, 0.3088], ["Si", 0.5014, 0.2469, 0.3093], ["Ge", 0.7468, 0.0031, 0.308], ["Si", 0.5037, 0.7483, 0.3077], ["Ge", 0.7534, 0.5066, 0.3104], ["Si", 0.1223, 0.125, 0.2705], ["Ge", 0.3778, 0.375, 0.2705], ["Si", 0.1223, 0.625, 0.2705], ["Ge", 0.3778, 0.875, 0.2705], ["Si", 0.6223, 0.125, 0.2705], ["Ge", 0.8778, 0.375, 0.2705], ["Si", 0.6223, 0.625, 0.2705], ["Ge", 0.8778, 0.875, 0.2705], ["Si", 0.0027, 0.0, 0.2318], ["Ge", 0.2472, 0.25, 0.2318], ["Si", 0.0027, 0.5, 0.2318], ["Ge", 0.2472, 0.75, 0.2318], ["Si", 0.5027, 0.0, 0.2318], ["Ge", 0.7472, 0.25, 0.2318], ["Si", 0.5027, 0.5, 0.2318], ["Ge", 0.7472, 0.75, 0.2318], ["Si", 0.1223, 0.375, 0.1932], ["Ge", 0.3778, 0.125, 0.1932], ["Si", 0.1223, 0.875, 0.1932], ["Ge", 0.3778, 0.625, 0.1932], ["Si", 0.6223, 0.375, 0.1932], ["Ge", 0.8778, 0.125, 0.1932], ["Si", 0.6223, 0.875, 0.1932], ["Ge", 0.8778, 0.625, 0.1932], ["Si", 0.0027, 0.25, 0.1546], ["Ge", 0.2472, 0.0, 0.1546], ["Si", 0.0027, 0.75, 0.1546], ["Ge", 0.2472, 0.5, 0.1546], ["Si", 0.5027, 0.25, 0.1546], ["Ge", 0.7472, 0.0, 0.1546], ["Si", 0.5027, 0.75, 0.1546], ["Ge", 0.7472, 0.5, 0.1546], ["Si", 0.1223, 0.125, 0.1159], ["Ge", 0.3778, 0.375, 0.1159], ["Si", 0.1223, 0.625, 0.1159], ["Ge", 0.3778, 0.875, 0.1159], ["Si", 0.6223, 0.125, 0.1159], ["Ge", 0.8778, 0.375, 0.1159], ["Si", 0.6223, 0.625, 0.1159], ["Ge", 0.8778, 0.875, 0.1159], ["Si", 0.0008, 0.0038, 0.0793], ["Ge", 0.2533, 0.2448, 0.0774], ["Si", 0.0045, 0.4981, 0.0775], ["Ge", 0.249, 0.7504, 0.0764], ["Si", 0.5037, 0.9997, 0.0752], ["Ge", 0.7467, 0.247, 0.0756], ["Si", 0.5032, 0.5005, 0.0774], ["Ge", 0.7495, 0.7445, 0.0786], ["Si", 0.1257, 0.3704, 0.041], ["Ge", 0.3832, 0.1283, 0.0348], ["Si", 0.1163, 0.8793, 0.0416], ["Ge", 0.3874, 0.6314, 0.0381], ["Si", 0.6148, 0.3703, 0.0381], ["Ge", 0.888, 0.1283, 0.0383], ["Si", 0.6273, 0.8665, 0.0397], ["Ge", 0.8789, 0.6205, 0.04], ["Si", 0.0289, 0.2366, 0.0], ["Ge", 0.2227, 0.0189, 0.0021], ["Si", 0.9807, 0.7687, 0.0046], ["Ge", 0.2619, 0.4902, 0.0045], ["Si", 0.4704, 0.2856, 0.9954], ["Ge", 0.7799, 0.971, 0.0056], ["Si", 0.541, 0.721, 0.9993], ["Ge", 0.7404, 0.5009, 0.002], ["O", 0.8338, 0.6261, 0.684], ["B", 0.0393, 0.4573, 0.6954], ["O", 0.1614, 0.9011, 0.6373], ["O", 0.494, 0.7772, 0.9596], ["B", 0.2098, 0.6172, 0.8899], ["O", 0.2921, 0.0762, 0.9171], ["B", 0.1692, 0.7925, 0.4494], ["O", 0.1219, 0.6585, 0.7784], ["O", 0.0087, 0.9558, 0.4796], ["B", 0.0991, 0.5581, 0.7987], ["O", 0.0723, 0.467, 0.4275], ["O", 0.3161, 0.6671, 0.8788], ["B", 0.4514, 0.1633, 0.8612], ["B", 0.602, 0.1471, 0.4349], ["O", 0.7302, 0.1482, 0.8437], ["O", 0.1504, 0.4526, 0.7866], ["O", 0.2124, 0.5533, 0.9618], ["O", 0.165, 0.9109, 0.4369], ["B", 0.1344, 0.641, 0.9509], ["B", 0.518, 0.0165, 0.7254], ["O", 0.0435, 0.9974, 0.8538], ["B", 0.6036, 0.8458, 0.6927], ["B", 0.137, 0.8444, 0.7111], ["B", 0.6345, 0.4192, 0.5639], ["B", 0.4974, 0.7515, 0.4893], ["B", 0.892, 0.7447, 0.611], ["B", 0.7246, 0.1334, 0.9497], ["B", 0.8819, 0.6052, 0.7185], ["O", 0.2218, 0.2829, 0.7551], ["O", 0.3962, 0.8791, 0.3991], ["O", 0.5453, 0.9776, 0.7607], ["B", 0.1384, 0.335, 0.7779], ["B", 0.0762, 0.9611, 0.8183], ["B", 0.7331, 0.3687, 0.6239], ["O", 0.386, 0.104, 0.6075], ["O", 0.164, 0.4205, 0.4845], ["B", 0.2506, 0.5478, 0.6286], ["B", 0.0054, 0.749, 0.5551], ["O", 0.9718, 0.3234, 0.9692], ["O", 0.5693, 0.0479, 0.4146], ["B", 0.6401, 0.0729, 0.8307], ["O", 0.3247, 0.6799, 0.5734], ["O", 0.5076, 0.6838, 0.458], ["O", 0.9649, 0.8325, 0.6259], ["O", 0.3542, 0.39, 0.5134], ["O", 0.9242, 0.6948, 0.5781], ["O", 0.6994, 0.8214, 0.7674], ["O", 0.4038, 0.7248, 0.5129], ["B", 0.4208, 0.5202, 0.674], ["O", 0.8734, 0.8831, 0.3987], ["B", 0.6424, 0.6297, 0.5519], ["O", 0.3203, 0.5721, 0.6588], ["B", 0.6476, 0.8336, 0.5296], ["O", 0.6761, 0.7776, 0.9253], ["B", 0.421, 0.9908, 0.6184], ["O", 0.6605, 0.9302, 0.5523], ["O", 0.091, 0.0523, 0.792], ["O", 0.5133, 0.9334, 0.5997], ["O", 0.1276, 0.7429, 0.5586], ["O", 0.0423, 0.2666, 0.7898], ["O", 0.6623, 0.1521, 0.9167], ["O", 0.3393, 0.0815, 0.4878], ["O", 0.135, 0.1672, 0.8834], ["B", 0.365, 0.7719, 0.8919], ["O", 0.8831, 0.8608, 0.9868], ["O", 0.5354, 0.2562, 0.6894], ["B", 0.4409, 0.1584, 0.5775], ["O", 0.9335, 0.1801, 0.8648], ["O", 0.5196, 0.2419, 0.9558], ["B", 0.7204, 0.7097, 0.7526], ["B", 0.2549, 0.132, 0.8853], ["O", 0.7021, 0.7254, 0.5371], ["B", 0.5522, 0.7772, 0.9261], ["O", 0.7116, 0.0205, 0.964], ["O", 0.5226, 0.1, 0.8376], ["O", 0.5792, 0.565, 0.4092], ["O", 0.0357, 0.5611, 0.8313], ["O", 0.171, 0.4011, 0.5487], ["B", 0.4342, 0.3463, 0.5394], ["O", 0.325, 0.2808, 0.6981], ["O", 0.1417, 0.3934, 0.7041], ["O", 0.4893, 0.7768, 0.8939], ["O", 0.6866, 0.361, 0.6588], ["O", 0.0217, 0.0554, 0.4208], ["B", 0.1089, 0.7799, 0.7797], ["O", 0.9995, 0.4543, 0.6597], ["O", 0.548, 0.3904, 0.5382], ["B", 0.1586, 0.4052, 0.5863], ["B", 0.7768, 0.7168, 0.6656], ["O", 0.0459, 0.8153, 0.6867], ["B", 0.027, 0.8445, 0.4958], ["O", 0.6734, 0.9716, 0.8121], ["O", 0.1729, 0.6384, 0.6156], ["O", 0.7888, 0.4397, 0.96], ["O", 0.2056, 0.2946, 0.4323], ["O", 0.9781, 0.526, 0.7218], ["O", 0.5772, 0.9658, 0.6957], ["O", 0.5169, 0.7615, 0.7005], ["B", 0.2591, 0.9081, 0.6609], ["B", 0.5941, 0.6646, 0.4318], ["O", 0.1028, 0.7609, 0.4796], ["O", 0.0547, 0.696, 0.9738], ["O", 0.395, 0.2621, 0.5643], ["O", 0.8735, 0.3703, 0.4], ["O", 0.6274, 0.6349, 0.7418], ["O", 0.3654, 0.3816, 0.9865], ["B", 0.8466, 0.147, 0.835], ["O", 0.048, 0.3751, 0.5993], ["B", 0.2058, 0.6892, 0.5823], ["B", 0.0678, 0.9796, 0.4475], ["B", 0.0147, 0.1486, 0.7928], ["O", 0.4621, 0.5574, 0.7084], ["O", 0.8628, 0.3168, 0.912], ["B", 0.9678, 0.4036, 0.6267], ["O", 0.8364, 0.6654, 0.7491], ["O", 0.175, 0.5055, 0.8776], ["O", 0.1221, 0.134, 0.9843], ["O", 0.1164, 0.8439, 0.748], ["B", 0.435, 0.1249, 0.478], ["O", 0.0052, 0.3817, 0.8653], ["O", 0.6991, 0.5233, 0.5577], ["B", 0.2295, 0.3197, 0.7188], ["O", 0.6902, 0.7386, 0.4268], ["O", 0.2458, 0.884, 0.698], ["B", 0.9343, 0.3069, 0.884], ["O", 0.3939, 0.3949, 0.399], ["O", 0.634, 0.6155, 0.9879], ["O", 0.3694, 0.9345, 0.6475], ["O", 0.8326, 0.7854, 0.8741], ["O", 0.4857, 0.2335, 0.8905], ["B", 0.6367, 0.9202, 0.7792], ["O", 0.6548, 0.3501, 0.5943], ["O", 0.5375, 0.1033, 0.5602], ["O", 0.2646, 0.9272, 0.9632], ["O", 0.5361, 0.1746, 0.4666], ["O", 0.3277, 0.1546, 0.856], ["O", 0.7159, 0.8094, 0.682], ["B", 0.8506, 0.3278, 0.9525], ["O", 0.9617, 0.8153, 0.5261], ["B", 0.5568, 0.2106, 0.9206], ["O", 0.8514, 0.3819, 0.617], ["B", 0.2317, 0.4003, 0.516], ["B", 0.1501, 0.3933, 0.4482], ["O", 0.7875, 0.2204, 0.967], ["O", 0.0942, 0.8425, 0.8126], ["O", 0.1368, 0.6763, 0.9147], ["B", 0.286, 0.9574, 0.9273], ["O", 0.8943, 0.1241, 0.8017], ["O", 0.2302, 0.7132, 0.4276], ["B", 0.0571, 0.8475, 0.6498], ["B", 0.4165, 0.6839, 0.5487], ["B", 0.4287, 0.2141, 0.7035], ["O", 0.2982, 0.8703, 0.9006], ["O", 0.5761, 0.8424, 0.4983], ["B", 0.0429, 0.1102, 0.8676], ["B", 0.5712, 0.9898, 0.5707], ["O", 0.2502, 0.4412, 0.61], ["O", 0.433, 0.1057, 0.7215], ["O", 0.7866, 0.7128, 0.6275], ["B", 0.7561, 0.7817, 0.8984], ["O", 0.4854, 0.4356, 0.6552], ["B", 0.5346, 0.6519, 0.7173], ["B", 0.567, 0.3525, 0.6681], ["O", 0.5228, 0.639, 0.5618], ["O", 0.6937, 0.2206, 0.4258], ["B", 0.0698, 0.4842, 0.8592]]}, "structure_after_r2scan": {"lattice_angstrom": [[11.106, 0.0, 0.0], [0.0, 11.106, 0.0], [0.0, 0.0, 35.929]], "sites_fractional": [["Si", 0.969, 0.9831, 0.3831], ["Ge", 0.2721, 0.2935, 0.3874], ["Si", 0.9863, 0.4534, 0.3888], ["Ge", 0.277, 0.7799, 0.3849], ["Si", 0.4914, 0.9785, 0.3826], ["Ge", 0.7593, 0.2683, 0.3822], ["Si", 0.4914, 0.4856, 0.3815], ["Ge", 0.7667, 0.7731, 0.3842], ["Si", 0.1224, 0.3739, 0.3455], ["Ge", 0.3771, 0.1295, 0.3514], ["Si", 0.1207, 0.8789, 0.3489], ["Ge", 0.3783, 0.6277, 0.3476], ["Si", 0.6211, 0.3763, 0.3441], ["Ge", 0.8736, 0.1252, 0.3456], ["Si", 0.6244, 0.8736, 0.3442], ["Ge", 0.8901, 0.6193, 0.3539], ["Si", 0.0034, 0.2472, 0.308], ["Ge", 0.2464, 0.0053, 0.3105], ["Si", 0.005, 0.7469, 0.3108], ["Ge", 0.2463, 0.5044, 0.3087], ["Si", 0.5005, 0.2466, 0.3089], ["Ge", 0.7458, 0.0017, 0.3071], ["Si", 0.5023, 0.7478, 0.3079], ["Ge", 0.7536, 0.5064, 0.3102], ["Si", 0.1223, 0.125, 0.2705], ["Ge", 0.3778, 0.375, 0.2705], ["Si", 0.1223, 0.625, 0.2705], ["Ge", 0.3778, 0.875, 0.2705], ["Si", 0.6223, 0.125, 0.2705], ["Ge", 0.8778, 0.375, 0.2705], ["Si", 0.6223, 0.625, 0.2705], ["Ge", 0.8778, 0.875, 0.2705], ["Si", 0.0027, 0.0, 0.2318], ["Ge", 0.2472, 0.25, 0.2318], ["Si", 0.0027, 0.5, 0.2318], ["Ge", 0.2472, 0.75, 0.2318], ["Si", 0.5027, 0.0, 0.2318], ["Ge", 0.7472, 0.25, 0.2318], ["Si", 0.5027, 0.5, 0.2318], ["Ge", 0.7472, 0.75, 0.2318], ["Si", 0.1223, 0.375, 0.1932], ["Ge", 0.3778, 0.125, 0.1932], ["Si", 0.1223, 0.875, 0.1932], ["Ge", 0.3778, 0.625, 0.1932], ["Si", 0.6223, 0.375, 0.1932], ["Ge", 0.8778, 0.125, 0.1932], ["Si", 0.6223, 0.875, 0.1932], ["Ge", 0.8778, 0.625, 0.1932], ["Si", 0.0027, 0.25, 0.1546], ["Ge", 0.2472, 0.0, 0.1546], ["Si", 0.0027, 0.75, 0.1546], ["Ge", 0.2472, 0.5, 0.1546], ["Si", 0.5027, 0.25, 0.1546], ["Ge", 0.7472, 0.0, 0.1546], ["Si", 0.5027, 0.75, 0.1546], ["Ge", 0.7472, 0.5, 0.1546], ["Si", 0.1223, 0.125, 0.1159], ["Ge", 0.3778, 0.375, 0.1159], ["Si", 0.1223, 0.625, 0.1159], ["Ge", 0.3778, 0.875, 0.1159], ["Si", 0.6223, 0.125, 0.1159], ["Ge", 0.8778, 0.375, 0.1159], ["Si", 0.6223, 0.625, 0.1159], ["Ge", 0.8778, 0.875, 0.1159], ["Si", 0.9996, 0.0041, 0.0791], ["Ge", 0.2508, 0.2465, 0.0783], ["Si", 0.0032, 0.4994, 0.0778], ["Ge", 0.2485, 0.7507, 0.0768], ["Si", 0.5039, 0.9985, 0.0757], ["Ge", 0.7457, 0.2474, 0.0759], ["Si", 0.5022, 0.5001, 0.0774], ["Ge", 0.7489, 0.7452, 0.078], ["Si", 0.1239, 0.3716, 0.0413], ["Ge", 0.3782, 0.1251, 0.0369], ["Si", 0.115, 0.8775, 0.0415], ["Ge", 0.3836, 0.6294, 0.038], ["Si", 0.6141, 0.3698, 0.0379], ["Ge", 0.8843, 0.1277, 0.0379], ["Si", 0.6259, 0.8676, 0.0381], ["Ge", 0.8781, 0.6195, 0.0389], ["Si", 0.0256, 0.239, 0.0012], ["Ge", 0.2179, 0.0212, 0.0031], ["Si", 0.9824, 0.7674, 0.0042], ["Ge", 0.2622, 0.4854, 0.0044], ["Si", 0.4658, 0.2781, 0.9989], ["Ge", 0.7804, 0.9697, 0.0037], ["Si", 0.5357, 0.7188, 0.9999], ["Ge", 0.7361, 0.5021, 0.0014], ["O", 0.7947, 0.6655, 0.6711], ["B", 0.0068, 0.4928, 0.6814], ["O", 0.139, 0.9143, 0.6311], ["O", 0.4729, 0.7665, 0.9611], ["B", 0.1589, 0.6001, 0.8835], ["O", 0.1968, 0.0514, 0.9105], ["B", 0.1781, 0.824, 0.4504], ["O", 0.0963, 0.6872, 0.7688], ["O", 0.041, 0.0093, 0.4809], ["B", 0.0588, 0.5789, 0.7817], ["O", 0.0679, 0.467, 0.4264], ["O", 0.2715, 0.6497, 0.8798], ["B", 0.4151, 0.1373, 0.866], ["B", 0.6045, 0.1429, 0.4347], ["O", 0.687, 0.1686, 0.8374], ["O", 0.113, 0.4789, 0.7662], ["O", 0.2061, 0.541, 0.961], ["O", 0.1734, 0.9377, 0.4341], ["B", 0.1192, 0.6196, 0.9503], ["B", 0.4794, 0.0473, 0.7135], ["O", 0.9982, 0.0303, 0.8381], ["B", 0.56, 0.8671, 0.681], ["B", 0.1617, 0.8806, 0.7068], ["B", 0.6275, 0.4468, 0.5568], ["B", 0.4982, 0.7417, 0.4882], ["B", 0.889, 0.7904, 0.6082], ["B", 0.722, 0.1355, 0.948], ["B", 0.8584, 0.6539, 0.7035], ["O", 0.1527, 0.3019, 0.7329], ["O", 0.3977, 0.8802, 0.399], ["O", 0.5219, 0.0259, 0.7488], ["B", 0.0884, 0.3612, 0.7595], ["B", 0.0238, 0.9941, 0.8022], ["B", 0.7261, 0.3511, 0.6117], ["O", 0.3883, 0.1144, 0.5976], ["O", 0.1393, 0.4083, 0.485], ["B", 0.2542, 0.5466, 0.624], ["B", 0.0448, 0.8041, 0.5586], ["O", 0.9674, 0.3243, 0.97], ["O", 0.5712, 0.0435, 0.415], ["B", 0.6031, 0.0833, 0.8263], ["O", 0.3441, 0.673, 0.5758], ["O", 0.5062, 0.6738, 0.457], ["O", 0.9314, 0.8632, 0.6366], ["O", 0.3314, 0.4144, 0.5135], ["O", 0.9588, 0.752, 0.5802], ["O", 0.6776, 0.8704, 0.7511], ["O", 0.4128, 0.7102, 0.5141], ["B", 0.4303, 0.5316, 0.6667], ["O", 0.8724, 0.8863, 0.4], ["B", 0.6606, 0.6572, 0.5505], ["O", 0.3265, 0.5776, 0.6532], ["B", 0.6553, 0.8477, 0.5231], ["O", 0.6369, 0.7963, 0.9204], ["B", 0.4131, 0.9944, 0.6021], ["O", 0.6683, 0.957, 0.5402], ["O", 0.0267, 0.0827, 0.7751], ["O", 0.5043, 0.9413, 0.5821], ["O", 0.1631, 0.7722, 0.5594], ["O", 0.9977, 0.3, 0.7774], ["O", 0.6513, 0.1549, 0.9161], ["O", 0.3703, 0.056, 0.4991], ["O", 0.0927, 0.1867, 0.8727], ["B", 0.3179, 0.7532, 0.8944], ["O", 0.8854, 0.8593, 0.9858], ["O", 0.5133, 0.2764, 0.6813], ["B", 0.4506, 0.178, 0.5707], ["O", 0.8927, 0.2117, 0.8537], ["O", 0.5122, 0.2147, 0.9611], ["B", 0.7056, 0.7554, 0.7411], ["B", 0.199, 0.1235, 0.8807], ["O", 0.7215, 0.7477, 0.5331], ["B", 0.5152, 0.7756, 0.9258], ["O", 0.7186, 0.0196, 0.9606], ["O", 0.4897, 0.0871, 0.8402], ["O", 0.584, 0.5597, 0.4083], ["O", 0.9746, 0.5629, 0.8092], ["O", 0.15, 0.3874, 0.5494], ["B", 0.4233, 0.3781, 0.536], ["O", 0.3043, 0.3259, 0.6874], ["O", 0.1223, 0.4463, 0.6855], ["O", 0.4417, 0.7645, 0.896], ["O", 0.6795, 0.3363, 0.6465], ["O", 0.018, 0.0685, 0.4176], ["B", 0.1001, 0.8092, 0.7695], ["O", 0.9349, 0.4527, 0.6534], ["O", 0.5281, 0.4422, 0.5341], ["B", 0.1541, 0.3948, 0.587], ["B", 0.7407, 0.7534, 0.65], ["O", 0.0513, 0.8659, 0.6898], ["B", 0.0611, 0.9041, 0.5001], ["O", 0.6378, 0.9953, 0.8021], ["O", 0.1749, 0.6351, 0.6109], ["O", 0.7871, 0.4421, 0.9592], ["O", 0.2027, 0.2943, 0.4327], ["O", 0.959, 0.5793, 0.7053], ["O", 0.5254, 0.985, 0.6839], ["O", 0.49, 0.7773, 0.6953], ["B", 0.251, 0.9199, 0.6477], ["B", 0.5941, 0.6601, 0.4307], ["O", 0.1217, 0.8089, 0.4839], ["O", 0.0626, 0.6974, 0.9737], ["O", 0.4039, 0.2833, 0.5594], ["O", 0.8715, 0.3698, 0.3994], ["O", 0.6176, 0.6691, 0.7365], ["O", 0.367, 0.377, 0.9864], ["B", 0.8005, 0.1807, 0.8258], ["O", 0.0561, 0.3573, 0.6068], ["B", 0.2248, 0.6954, 0.5814], ["B", 0.0803, 0.0112, 0.4451], ["B", 0.9589, 0.1846, 0.7795], ["O", 0.4721, 0.5654, 0.7014], ["O", 0.8656, 0.3142, 0.9118], ["B", 0.9478, 0.3847, 0.6216], ["O", 0.8231, 0.7201, 0.7342], ["O", 0.1168, 0.5275, 0.8557], ["O", 0.1195, 0.1372, 0.9856], ["O", 0.1716, 0.8666, 0.7439], ["B", 0.455, 0.1052, 0.4837], ["O", 0.9243, 0.4262, 0.8565], ["O", 0.7048, 0.543, 0.5532], ["B", 0.194, 0.3589, 0.7015], ["O", 0.6866, 0.7389, 0.4264], ["O", 0.2603, 0.9107, 0.6857], ["B", 0.896, 0.333, 0.8782], ["O", 0.3931, 0.3955, 0.4001], ["O", 0.6324, 0.6187, 0.9868], ["O", 0.3509, 0.9256, 0.6264], ["O", 0.779, 0.8825, 0.8726], ["O", 0.4447, 0.1838, 0.8997], ["B", 0.6102, 0.9611, 0.7667], ["O", 0.6463, 0.3606, 0.5827], ["O", 0.5543, 0.1308, 0.5554], ["O", 0.2649, 0.9398, 0.9624], ["O", 0.5443, 0.164, 0.4684], ["O", 0.2941, 0.1387, 0.8574], ["O", 0.6634, 0.8391, 0.6624], ["B", 0.848, 0.3295, 0.9528], ["O", 0.0103, 0.8909, 0.5341], ["B", 0.5374, 0.186, 0.9249], ["O", 0.8461, 0.3447, 0.6045], ["B", 0.2092, 0.4009, 0.5161], ["B", 0.1394, 0.3894, 0.4476], ["O", 0.7816, 0.2234, 0.9658], ["O", 0.0447, 0.8756, 0.7967], ["O", 0.0877, 0.623, 0.9135], ["B", 0.2385, 0.9468, 0.9259], ["O", 0.8399, 0.1694, 0.7909], ["O", 0.2286, 0.7336, 0.4306], ["B", 0.0411, 0.8814, 0.652], ["B", 0.4347, 0.6906, 0.5509], ["B", 0.3993, 0.2462, 0.693], ["O", 0.2456, 0.8471, 0.9034], ["O", 0.5722, 0.8379, 0.4953], ["B", 0.9987, 0.1382, 0.8553], ["B", 0.5765, 0.01, 0.5591], ["O", 0.252, 0.4378, 0.6069], ["O", 0.3914, 0.1353, 0.7091], ["O", 0.7729, 0.753, 0.6128], ["B", 0.7089, 0.8418, 0.8954], ["O", 0.5023, 0.4577, 0.646], ["B", 0.5252, 0.6708, 0.7113], ["B", 0.5637, 0.3585, 0.6578], ["O", 0.5479, 0.6793, 0.5651], ["O", 0.6902, 0.2219, 0.4251], ["B", 0.0045, 0.5057, 0.8415]]}, "definitions": "The barrier for holes is the channel's valence edge less the insulator's, and that for electrons is the insulator's conduction edge less the channel's. By our own rule, the glass's valence edge passes over one filled level for every 20 anions, which in oxides usually puts it 0.2 to 0.7 eV under the highest, and with nitrogen can put it further. Its conduction edge passes over up to as many empty levels that are spread over fewer than ten atoms.", "run_times": ["r²SCAN and HSE06 on the channel's crystal in our DFT code (8 atoms): 40 s on 16 vCPUs (AMD EPYC).", "melt, quench and vibrations of the glass with PET-MAD, 6 runs (130 atoms): 1,594 to 1,760 s each on 4 vCPUs (Intel Xeon).", "r²SCAN relaxation of the glass in our DFT code, 6 runs (130 atoms): 505 to 1,236 s each on 16 vCPUs (AMD EPYC, Intel Xeon).", "levels of the glass in our DFT code, once with HSE06 and twice with dielectric-dependent PBE0, 6 runs (130 atoms): 222 to 370 s each on 16 vCPUs (AMD EPYC, Intel Xeon).", "melt and quench of the insulator on the channel with PET-MAD, 10 runs (254 atoms): 621 to 2,424 s each on 16 vCPUs (AMD EPYC, Intel Xeon).", "r²SCAN relaxation of the stack in our DFT code, 10 runs (254 atoms): 143 to 361 s each on 16 vCPUs (AMD EPYC, Intel Xeon)."]}